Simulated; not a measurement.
{"formula": "CrRh3", "space_group": "P6_3/mmc", "property": "Bader charges", "method": {"name": "r²SCAN, with Bader's analysis of the density", "program": "our DFT code", "known_error": "In our tests on over 100 crystals, our DFT code's and VASP's mean charges of an element differed by 0.01 e in the median, and by about 0.3 e at most, in perchlorates, where our DFT code's match a calculation with all the electrons."}, "notes": ["A Bader charge is not an oxidation state: in a salt it's usually smaller, and in an alloy it also counts how the atoms share the space.", "Our own script averages the atoms' charges, and gives any maximum of the density on a bond between two like atoms of a non-metal or metalloid to those atoms.", "Electrons between the atoms, as in an electride, count as an atom's unless the density has a maximum there.", "The remaining notes are on the crystal's structure and ground state.", "r²SCAN puts the magnetic metals Cr, Fe and Co too low in energy beside many of their compounds, so one that has been made can seem unstable, most of all where that element is among its competing phases.", "r²SCAN can give a metal moments that are too large, or that the real one lacks, and can choose the wrong order."], "caution": "The crystal's structure or ground state is in some doubt; see the notes after the results.", "values": {"mean_charges_e": {"Cr": 1.01, "Rh": -0.34}, "mean_basin_volumes_Å3": {"Cr": 9.5, "Rh": 14.8}}, "structure": {"cell": {"a": 5.39, "c": 4.294}, "sites": [["Cr", "2c", "1/3", "2/3", 0.25], ["Rh", "6h", 0.8319, 0.6638, 0.25]], "relaxed_in": "r²SCAN", "starting_structure": "a calculated one from the Alexandria database"}, "ground_state": {"method": "r²SCAN", "program": "our DFT code", "energy_above_hull_meV_per_atom": 25, "magnetic_order": "antiferromagnetic"}, "notes_on_the_results": {"notes": ["The remaining notes are on the crystal's structure and ground state.", "The crystal lies 25 meV per atom above another structure of this formula, one from the Materials Project in space group Pm-3m.", "In its magnetic order, a distortion shifts atoms by up to 0.02 Å, which is averaged out in the structure that is given."]}, "run_times": {"this_property": ["Our DFT code, r²SCAN single point with Bader charges (16 atoms, 450 k-points, spin-polarised): 29 s on 16 vCPUs (AMD EPYC)."]}}